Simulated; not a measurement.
{"material": "amorphous Nb₀.₆Hf₀.₄O₁.₄N₀.₆ on GaN", "family": "amorphous insulators on GaN and silicon carbide", "design": {"channel": "GaN", "host": "Nb", "guest": "Hf", "share": 0.4, "nitrogen": 0.3}, "what": "one periodic stack of amorphous Nb₀.₆Hf₀.₄O₁.₄N₀.₆ and GaN(0001), with two interfaces", "formula": "Ga120Hf14Nb21H18N143O55", "method": "Quenched from the melt with the learned potential PET-MAD, and partly relaxed in r²SCAN with the channel's inner planes held. The barriers use this stack's line-up, HSE06 edges for the channel, and dielectric-dependent PBE0 edges for the vibrating glass. The channel is two mirrored halves, whose backs are capped with hydrogen and face each other across a gap.", "check_against_measurements": {"summary": "Barriers for holes were compared with 18 photoemission values from three groups, mostly of simple oxides on GaN. A change of insulator within one group's values was 0.63 eV off, against 1.03 eV for predicting no change, but among the metal oxides alone it was hardly better than predicting no change. Barriers for electrons failed the same check (1.6 eV off, no better than no change), and oxynitrides, the interface's own dipole and the other properties are unchecked.", "properties": {"barrier for holes": {"bar": "missed, with an error in a change of 0.63 eV, where 0.5 was allowed and predicting no change gives 1.03", "least_change_taken_as_resolved": "0.65 eV"}}, "failed": {"barrier for electrons": "an error in a change of 1.63 eV, against a bar of 0.50 and 1.60 for predicting no change"}}, "known_limit": "Against 12 measured cases on GaN and SiC, ten of this method's conduction edges were within about 0.8 eV, as often high as low. MgO's was about 3 eV too low, and that of an oxide of Al and Ti 1.5 eV too high. So a change in the barrier for electrons between insulators was no better than predicting none.", "caveats": ["By our own rule, a cell is partly crystallised if its cations' strongest Bragg peak is over half a perfect crystal's. Glassy ones have 0.15 to 0.4 of it, and some lie between.", "The hybrid's gaps of these glasses can miss those of real films by about 2 eV either way. Silica's is 9.9 eV against a measured 8.9 (Afanas'ev and Stesmans, 2000), and MgO's barriers on GaN are 2.3 eV for holes and 0.1 for electrons, against a measured 1.2 and 2.8 (Supardan and colleagues, 2019)."], "quench_ps": 13.8, "partly_crystallised": false, "strongest_bragg_peak_of_the_cations": 0.331, "barriers_ev": {"electrons": 0.664, "holes": -0.405}, "r2scan_gap_at_one_k_point_ev": 1.934, "largest_force_left_ev_angstrom": 0.072, "structure_from_learned_potential": {"lattice_angstrom": [[9.567, 5.524, 0.0], [-9.567, 5.524, 0.0], [0.0, 0.0, 44.39]], "sites_fractional": [["Ga", 0.9926, 0.5003, 0.6348], ["Ga", 0.1611, 0.8324, 0.6322], ["Ga", 0.9958, 0.0011, 0.6318], ["Ga", 0.157, 0.3328, 0.6286], ["Ga", 0.3254, 0.6609, 0.6308], ["Ga", 0.329, 0.1662, 0.6301], ["Ga", 0.4937, 0.4973, 0.6318], ["Ga", 0.6562, 0.8265, 0.6284], ["Ga", 0.4928, 0.0001, 0.6315], ["Ga", 0.6635, 0.335, 0.6312], ["Ga", 0.8252, 0.6712, 0.6352], ["Ga", 0.8271, 0.1664, 0.6319], ["N", 0.1595, 0.6641, 0.6188], ["N", 0.3262, 0.9977, 0.6168], ["N", 0.1627, 0.1676, 0.617], ["N", 0.3279, 0.4979, 0.6166], ["N", 0.4891, 0.8317, 0.6165], ["N", 0.4963, 0.3325, 0.6175], ["N", 0.6593, 0.661, 0.6162], ["N", 0.826, 0.9983, 0.618], ["N", 0.6609, 0.1652, 0.6176], ["N", 0.8303, 0.5059, 0.6191], ["N", 0.9956, 0.8336, 0.6184], ["N", 0.9902, 0.335, 0.6171], ["Ga", 0.1652, 0.666, 0.574], ["Ga", 0.3323, 0.999, 0.5732], ["Ga", 0.1662, 0.1664, 0.573], ["Ga", 0.3336, 0.5004, 0.5729], ["Ga", 0.4981, 0.8332, 0.5729], ["Ga", 0.5, 0.3336, 0.5733], ["Ga", 0.6665, 0.6652, 0.5731], ["Ga", 0.8329, 0.0003, 0.5735], ["Ga", 0.666, 0.1663, 0.5735], ["Ga", 0.8338, 0.5018, 0.5746], ["Ga", 0.999, 0.8328, 0.5741], ["Ga", 0.9981, 0.3343, 0.5733], ["N", 0.0, 0.5, 0.5591], ["N", 0.1667, 0.8333, 0.5591], ["N", 0.0, 0.0, 0.5591], ["N", 0.1667, 0.3333, 0.5591], ["N", 0.3333, 0.6667, 0.5591], ["N", 0.3333, 0.1667, 0.5591], ["N", 0.5, 0.5, 0.5591], ["N", 0.6667, 0.8333, 0.5591], ["N", 0.5, 0.0, 0.5591], ["N", 0.6667, 0.3333, 0.5591], ["N", 0.8333, 0.6667, 0.5591], ["N", 0.8333, 0.1667, 0.5591], ["Ga", 0.0, 0.5, 0.515], ["Ga", 0.1667, 0.8333, 0.515], ["Ga", 0.0, 0.0, 0.515], ["Ga", 0.1667, 0.3333, 0.515], ["Ga", 0.3333, 0.6667, 0.515], ["Ga", 0.3333, 0.1667, 0.515], ["Ga", 0.5, 0.5, 0.515], ["Ga", 0.6667, 0.8333, 0.515], ["Ga", 0.5, 0.0, 0.515], ["Ga", 0.6667, 0.3333, 0.515], ["Ga", 0.8333, 0.6667, 0.515], ["Ga", 0.8333, 0.1667, 0.515], ["N", 0.1667, 0.6667, 0.5006], ["N", 0.3333, 1.0, 0.5006], ["N", 0.1667, 0.1667, 0.5006], ["N", 0.3333, 0.5, 0.5006], ["N", 0.5, 0.8333, 0.5006], ["N", 0.5, 0.3333, 0.5006], ["N", 0.6667, 0.6667, 0.5006], ["N", 0.8333, 1.0, 0.5006], ["N", 0.6667, 0.1667, 0.5006], ["N", 0.8333, 0.5, 0.5006], ["N", 0.0, 0.8333, 0.5006], ["N", 1.0, 0.3333, 0.5006], ["Ga", 0.1667, 0.6667, 0.4565], ["Ga", 0.3333, 1.0, 0.4565], ["Ga", 0.1667, 0.1667, 0.4565], ["Ga", 0.3333, 0.5, 0.4565], ["Ga", 0.5, 0.8333, 0.4565], ["Ga", 0.5, 0.3333, 0.4565], ["Ga", 0.6667, 0.6667, 0.4565], ["Ga", 0.8333, 1.0, 0.4565], ["Ga", 0.6667, 0.1667, 0.4565], ["Ga", 0.8333, 0.5, 0.4565], ["Ga", 0.0, 0.8333, 0.4565], ["Ga", 1.0, 0.3333, 0.4565], ["N", 0.0, 0.5, 0.4421], ["N", 0.1667, 0.8333, 0.4421], ["N", 0.0, 0.0, 0.4421], ["N", 0.1667, 0.3333, 0.4421], ["N", 0.3333, 0.6667, 0.4421], ["N", 0.3333, 0.1667, 0.4421], ["N", 0.5, 0.5, 0.4421], ["N", 0.6667, 0.8333, 0.4421], ["N", 0.5, 0.0, 0.4421], ["N", 0.6667, 0.3333, 0.4421], ["N", 0.8333, 0.6667, 0.4421], ["N", 0.8333, 0.1667, 0.4421], ["Ga", 0.0, 0.5, 0.398], ["Ga", 0.1667, 0.8333, 0.398], ["Ga", 0.0, 0.0, 0.398], ["Ga", 0.1667, 0.3333, 0.398], ["Ga", 0.3333, 0.6667, 0.398], ["Ga", 0.3333, 0.1667, 0.398], ["Ga", 0.5, 0.5, 0.398], ["Ga", 0.6667, 0.8333, 0.398], ["Ga", 0.5, 0.0, 0.398], ["Ga", 0.6667, 0.3333, 0.398], ["Ga", 0.8333, 0.6667, 0.398], ["Ga", 0.8333, 0.1667, 0.398], ["N", 0.1667, 0.6667, 0.3836], ["N", 0.3333, 1.0, 0.3836], ["N", 0.1667, 0.1667, 0.3836], ["N", 0.3333, 0.5, 0.3836], ["N", 0.5, 0.8333, 0.3836], ["N", 0.5, 0.3333, 0.3836], ["N", 0.6667, 0.6667, 0.3836], ["N", 0.8333, 1.0, 0.3836], ["N", 0.6667, 0.1667, 0.3836], ["N", 0.8333, 0.5, 0.3836], ["N", 0.0, 0.8333, 0.3836], ["N", 1.0, 0.3333, 0.3836], ["H", 0.3333, 1.0, 0.3606], ["H", 0.1667, 0.1667, 0.3606], ["H", 0.3333, 0.5, 0.3606], ["H", 0.5, 0.8333, 0.3606], ["H", 0.6667, 0.6667, 0.3606], ["H", 0.6667, 0.1667, 0.3606], ["H", 0.8333, 0.5, 0.3606], ["H", 0.0, 0.8333, 0.3606], ["H", 1.0, 0.3333, 0.3606], ["Ga", 0.0031, 0.4997, 0.9999], ["Ga", 0.1673, 0.832, 0.9978], ["Ga", 0.0071, 0.0018, 0.003], ["Ga", 0.1729, 0.3364, 0.9994], ["Ga", 0.3402, 0.6693, 0.9983], ["Ga", 0.3386, 0.1697, 0.9984], ["Ga", 0.504, 0.5029, 0.0005], ["Ga", 0.6724, 0.8357, 0.9997], ["Ga", 0.5028, 0.0023, 0.008], ["Ga", 0.6701, 0.3362, 0.9992], ["Ga", 0.8374, 0.6661, 0.9981], ["Ga", 0.8339, 0.1683, 0.0056], ["N", 0.1727, 0.6686, 0.013], ["N", 0.3329, 0.9986, 0.0142], ["N", 0.1738, 0.1702, 0.0145], ["N", 0.3373, 0.5036, 0.0144], ["N", 0.5062, 0.8364, 0.0147], ["N", 0.503, 0.3355, 0.014], ["N", 0.6728, 0.6702, 0.0139], ["N", 0.8374, 0.0003, 0.0156], ["N", 0.667, 0.1699, 0.0169], ["N", 0.8358, 0.5001, 0.0147], ["N", 0.0037, 0.8331, 0.0143], ["N", 0.0054, 0.3343, 0.015], ["Ga", 0.1678, 0.6673, 0.0576], ["Ga", 0.3308, 0.9996, 0.0589], ["Ga", 0.1683, 0.1681, 0.0585], ["Ga", 0.3339, 0.5005, 0.0582], ["Ga", 0.5006, 0.8316, 0.0592], ["Ga", 0.5004, 0.3336, 0.058], ["Ga", 0.6682, 0.6669, 0.0581], ["Ga", 0.8335, 0.9988, 0.0594], ["Ga", 0.6673, 0.1688, 0.0605], ["Ga", 0.8336, 0.5003, 0.0582], ["Ga", 0.0, 0.8321, 0.0583], ["Ga", 0.0024, 0.335, 0.0589], ["N", 0.0, 0.5, 0.0729], ["N", 0.1667, 0.8333, 0.0729], ["N", 0.0, 0.0, 0.0729], ["N", 0.1667, 0.3333, 0.0729], ["N", 0.3333, 0.6667, 0.0729], ["N", 0.3333, 0.1667, 0.0729], ["N", 0.5, 0.5, 0.0729], ["N", 0.6667, 0.8333, 0.0729], ["N", 0.5, 0.0, 0.0729], ["N", 0.6667, 0.3333, 0.0729], ["N", 0.8333, 0.6667, 0.0729], ["N", 0.8333, 0.1667, 0.0729], ["Ga", 0.0, 0.5, 0.117], ["Ga", 0.1667, 0.8333, 0.117], ["Ga", 0.0, 0.0, 0.117], ["Ga", 0.1667, 0.3333, 0.117], ["Ga", 0.3333, 0.6667, 0.117], ["Ga", 0.3333, 0.1667, 0.117], ["Ga", 0.5, 0.5, 0.117], ["Ga", 0.6667, 0.8333, 0.117], ["Ga", 0.5, 0.0, 0.117], ["Ga", 0.6667, 0.3333, 0.117], ["Ga", 0.8333, 0.6667, 0.117], ["Ga", 0.8333, 0.1667, 0.117], ["N", 0.1667, 0.6667, 0.1314], ["N", 0.3333, 1.0, 0.1314], ["N", 0.1667, 0.1667, 0.1314], ["N", 0.3333, 0.5, 0.1314], ["N", 0.5, 0.8333, 0.1314], ["N", 0.5, 0.3333, 0.1314], ["N", 0.6667, 0.6667, 0.1314], ["N", 0.8333, 1.0, 0.1314], ["N", 0.6667, 0.1667, 0.1314], ["N", 0.8333, 0.5, 0.1314], ["N", 0.0, 0.8333, 0.1314], ["N", 1.0, 0.3333, 0.1314], ["Ga", 0.1667, 0.6667, 0.1755], ["Ga", 0.3333, 1.0, 0.1755], ["Ga", 0.1667, 0.1667, 0.1755], ["Ga", 0.3333, 0.5, 0.1755], ["Ga", 0.5, 0.8333, 0.1755], ["Ga", 0.5, 0.3333, 0.1755], ["Ga", 0.6667, 0.6667, 0.1755], ["Ga", 0.8333, 1.0, 0.1755], ["Ga", 0.6667, 0.1667, 0.1755], ["Ga", 0.8333, 0.5, 0.1755], ["Ga", 0.0, 0.8333, 0.1755], ["Ga", 1.0, 0.3333, 0.1755], ["N", 0.0, 0.5, 0.1899], ["N", 0.1667, 0.8333, 0.1899], ["N", 0.0, 0.0, 0.1899], ["N", 0.1667, 0.3333, 0.1899], ["N", 0.3333, 0.6667, 0.1899], ["N", 0.3333, 0.1667, 0.1899], ["N", 0.5, 0.5, 0.1899], ["N", 0.6667, 0.8333, 0.1899], ["N", 0.5, 0.0, 0.1899], ["N", 0.6667, 0.3333, 0.1899], ["N", 0.8333, 0.6667, 0.1899], ["N", 0.8333, 0.1667, 0.1899], ["Ga", 0.0, 0.5, 0.234], ["Ga", 0.1667, 0.8333, 0.234], ["Ga", 0.0, 0.0, 0.234], ["Ga", 0.1667, 0.3333, 0.234], ["Ga", 0.3333, 0.6667, 0.234], ["Ga", 0.3333, 0.1667, 0.234], ["Ga", 0.5, 0.5, 0.234], ["Ga", 0.6667, 0.8333, 0.234], ["Ga", 0.5, 0.0, 0.234], ["Ga", 0.6667, 0.3333, 0.234], ["Ga", 0.8333, 0.6667, 0.234], ["Ga", 0.8333, 0.1667, 0.234], ["N", 0.1667, 0.6667, 0.2485], ["N", 0.3333, 1.0, 0.2485], ["N", 0.1667, 0.1667, 0.2485], ["N", 0.3333, 0.5, 0.2485], ["N", 0.5, 0.8333, 0.2485], ["N", 0.5, 0.3333, 0.2485], ["N", 0.6667, 0.6667, 0.2485], ["N", 0.8333, 1.0, 0.2485], ["N", 0.6667, 0.1667, 0.2485], ["N", 0.8333, 0.5, 0.2485], ["N", 0.0, 0.8333, 0.2485], ["N", 1.0, 0.3333, 0.2485], ["H", 0.3333, 1.0, 0.2714], ["H", 0.1667, 0.1667, 0.2714], ["H", 0.3333, 0.5, 0.2714], ["H", 0.5, 0.8333, 0.2714], ["H", 0.6667, 0.6667, 0.2714], ["H", 0.6667, 0.1667, 0.2714], ["H", 0.8333, 0.5, 0.2714], ["H", 0.0, 0.8333, 0.2714], ["H", 1.0, 0.3333, 0.2714], ["Nb", 0.515, 0.2264, 0.9297], ["O", 0.8793, 0.9994, 0.7225], ["O", 0.9881, 0.5128, 0.6779], ["O", 0.959, 0.1859, 0.829], ["Nb", 0.8615, 0.035, 0.9434], ["O", 0.7489, 0.2138, 0.7772], ["O", 0.5904, 0.778, 0.6673], ["O", 0.5847, 0.9945, 0.8326], ["Nb", 0.2103, 0.0065, 0.9273], ["Nb", 0.3061, 0.4521, 0.6948], ["Nb", 0.3233, 0.6704, 0.8828], ["O", 0.5144, 0.9318, 0.7678], ["O", 0.2454, 0.7502, 0.788], ["Hf", 0.717, 0.314, 0.8698], ["Hf", 0.0022, 0.0334, 0.8062], ["N", 0.991, 0.4851, 0.9576], ["N", 0.2097, 0.9656, 0.8383], ["O", 0.8289, 0.9656, 0.9037], ["Nb", 0.3253, 0.0106, 0.6971], ["O", 0.6969, 0.4698, 0.853], ["O", 0.3349, 0.1431, 0.6715], ["O", 0.7969, 0.1427, 0.9644], ["N", 0.7669, 0.1355, 0.8683], ["N", 0.8588, 0.4474, 0.9044], ["Hf", 0.9597, 0.4156, 0.7661], ["O", 0.1756, 0.9982, 0.7823], ["N", 0.7017, 0.6942, 0.8487], ["N", 0.1839, 0.1644, 0.909], ["O", 0.1371, 0.3445, 0.67], ["N", 0.3498, 0.1464, 0.9566], ["O", 0.5435, 0.369, 0.9025], ["O", 0.9366, 0.5814, 0.7816], ["Nb", 0.4988, 0.5072, 0.7707], ["O", 0.4071, 0.1081, 0.7347], ["O", 0.7988, 0.0019, 0.7937], ["O", 0.9398, 0.9802, 0.8546], ["N", 0.4701, 0.9837, 0.6747], ["N", 0.9089, 0.81, 0.7973], ["O", 0.801, 0.4316, 0.7336], ["Nb", 0.465, 0.8202, 0.6916], ["O", 0.0688, 0.4069, 0.7978], ["Nb", 0.1079, 0.6599, 0.7069], ["Hf", 0.2057, 0.3912, 0.8252], ["Hf", 0.9954, 0.6522, 0.931], ["N", 0.4185, 0.4003, 0.8431], ["N", 0.9616, 0.2258, 0.919], ["O", 0.5588, 0.7141, 0.7749], ["Nb", 0.5552, 0.1102, 0.7626], ["N", 0.5095, 0.8315, 0.8969], ["O", 0.1625, 0.8317, 0.6754], ["O", 0.3807, 0.3125, 0.7734], ["Nb", 0.8025, 0.5953, 0.7523], ["O", 0.7943, 0.3165, 0.8288], ["N", 0.9948, 0.708, 0.7266], ["Hf", 0.3599, 0.6997, 0.7636], ["O", 0.3076, 0.6339, 0.6751], ["O", 0.6712, 0.6789, 0.9074], ["O", 0.1548, 0.8303, 0.9559], ["Nb", 0.5204, 0.9881, 0.8767], ["O", 0.1962, 0.3481, 0.9584], ["Hf", 0.3663, 0.1757, 0.8283], ["Nb", 0.5538, 0.5065, 0.8702], ["O", 0.339, 0.8399, 0.8594], ["O", 0.6941, 0.8575, 0.9572], ["N", 0.3724, 0.5307, 0.9041], ["O", 0.3109, 0.8075, 0.7197], ["N", 0.7861, 0.7519, 0.7365], ["O", 0.0034, 0.0274, 0.6728], ["Nb", 0.9396, 0.1443, 0.8743], ["O", 0.2911, 0.5817, 0.8467], ["N", 0.4656, 0.4835, 0.6749], ["N", 0.0294, 0.8316, 0.9016], ["N", 0.6695, 0.5331, 0.7885], ["N", 0.58, 0.8257, 0.722], ["O", 0.4756, 0.153, 0.7946], ["Nb", 0.7622, 0.1344, 0.8199], ["O", 0.652, 0.1518, 0.7217], ["O", 0.1644, 0.6686, 0.8992], ["O", 0.8626, 0.6622, 0.9578], ["O", 0.3843, 0.5609, 0.7297], ["Hf", 0.9991, 0.1791, 0.701], ["N", 0.3483, 0.0128, 0.9041], ["Nb", 0.8041, 0.6453, 0.822], ["O", 0.1551, 0.996, 0.7182], ["Hf", 0.8441, 0.8114, 0.883], ["O", 0.0032, 0.0157, 0.9606], ["N", 0.8069, 0.7099, 0.6758], ["O", 0.0572, 0.1406, 0.7673], ["Hf", 0.6322, 0.6617, 0.6999], ["O", 0.6234, 0.154, 0.9078], ["Hf", 0.9502, 0.8614, 0.7049], ["Nb", 0.1454, 0.8209, 0.867], ["O", 0.3983, 0.6975, 0.9587], ["O", 0.1163, 0.3306, 0.8712], ["Hf", 0.2254, 0.1473, 0.7516], ["O", 0.3335, 0.5199, 0.7883], ["N", 0.6661, 0.305, 0.9574], ["O", 0.8456, 0.1905, 0.6741], ["O", 0.2082, 0.2728, 0.7168], ["Hf", 0.7264, 0.8847, 0.756], ["Nb", 0.8536, 0.3336, 0.9359], ["Nb", 0.1812, 0.3237, 0.9162], ["O", 0.593, 0.5049, 0.7332], ["Hf", 0.1097, 0.8089, 0.8004], ["O", 0.5104, 0.1757, 0.857], ["Nb", 0.5154, 0.6601, 0.9333], ["Nb", 0.7854, 0.301, 0.7012], ["N", 0.996, 0.6961, 0.8419], ["O", 0.5223, 0.5339, 0.9594], ["O", 0.1349, 0.56, 0.7399], ["O", 0.191, 0.1974, 0.8219], ["O", 0.6832, 0.3298, 0.6723], ["O", 0.9436, 0.2987, 0.7265]]}, "structure_after_r2scan": {"lattice_angstrom": [[9.567, 5.524, 0.0], [-9.567, 5.524, 0.0], [0.0, 0.0, 44.39]], "sites_fractional": [["Ga", 0.9961, 0.5003, 0.6346], ["Ga", 0.1641, 0.8319, 0.6327], ["Ga", 0.9991, 0.9998, 0.6321], ["Ga", 0.1615, 0.333, 0.6284], ["Ga", 0.3284, 0.6613, 0.6314], ["Ga", 0.3319, 0.1649, 0.6306], ["Ga", 0.4966, 0.497, 0.6324], ["Ga", 0.6565, 0.8234, 0.6289], ["Ga", 0.4961, 0.998, 0.6317], ["Ga", 0.6668, 0.3339, 0.631], ["Ga", 0.8284, 0.6712, 0.6353], ["Ga", 0.8312, 0.1654, 0.6317], ["N", 0.1621, 0.6643, 0.6186], ["N", 0.3293, 0.997, 0.617], ["N", 0.1656, 0.1667, 0.617], ["N", 0.3315, 0.4984, 0.6166], ["N", 0.492, 0.8309, 0.6162], ["N", 0.499, 0.3316, 0.6177], ["N", 0.6621, 0.66, 0.6162], ["N", 0.8281, 0.9958, 0.6185], ["N", 0.6644, 0.164, 0.6176], ["N", 0.8335, 0.5051, 0.6189], ["N", 0.999, 0.8334, 0.6183], ["N", 0.9941, 0.3348, 0.6171], ["Ga", 0.1656, 0.6662, 0.5742], ["Ga", 0.3326, 0.9989, 0.5735], ["Ga", 0.1667, 0.1662, 0.5732], ["Ga", 0.3342, 0.5007, 0.5731], ["Ga", 0.4984, 0.8331, 0.573], ["Ga", 0.5002, 0.3336, 0.5736], ["Ga", 0.6667, 0.665, 0.5733], ["Ga", 0.8329, 0.9996, 0.5738], ["Ga", 0.6662, 0.166, 0.5737], ["Ga", 0.8343, 0.502, 0.5747], ["Ga", 0.9995, 0.8327, 0.5743], ["Ga", 0.9986, 0.3344, 0.5734], ["N", 0.0, 0.5, 0.5591], ["N", 0.1667, 0.8333, 0.5591], ["N", 0.0, 0.0, 0.5591], ["N", 0.1667, 0.3333, 0.5591], ["N", 0.3333, 0.6667, 0.5591], ["N", 0.3333, 0.1667, 0.5591], ["N", 0.5, 0.5, 0.5591], ["N", 0.6667, 0.8333, 0.5591], ["N", 0.5, 0.0, 0.5591], ["N", 0.6667, 0.3333, 0.5591], ["N", 0.8333, 0.6667, 0.5591], ["N", 0.8333, 0.1667, 0.5591], ["Ga", 0.0, 0.5, 0.515], ["Ga", 0.1667, 0.8333, 0.515], ["Ga", 0.0, 0.0, 0.515], ["Ga", 0.1667, 0.3333, 0.515], ["Ga", 0.3333, 0.6667, 0.515], ["Ga", 0.3333, 0.1667, 0.515], ["Ga", 0.5, 0.5, 0.515], ["Ga", 0.6667, 0.8333, 0.515], ["Ga", 0.5, 0.0, 0.515], ["Ga", 0.6667, 0.3333, 0.515], ["Ga", 0.8333, 0.6667, 0.515], ["Ga", 0.8333, 0.1667, 0.515], ["N", 0.1667, 0.6667, 0.5006], ["N", 0.3333, 1.0, 0.5006], ["N", 0.1667, 0.1667, 0.5006], ["N", 0.3333, 0.5, 0.5006], ["N", 0.5, 0.8333, 0.5006], ["N", 0.5, 0.3333, 0.5006], ["N", 0.6667, 0.6667, 0.5006], ["N", 0.8333, 1.0, 0.5006], ["N", 0.6667, 0.1667, 0.5006], ["N", 0.8333, 0.5, 0.5006], ["N", 0.0, 0.8333, 0.5006], ["N", 1.0, 0.3333, 0.5006], ["Ga", 0.1667, 0.6667, 0.4565], ["Ga", 0.3333, 1.0, 0.4565], ["Ga", 0.1667, 0.1667, 0.4565], ["Ga", 0.3333, 0.5, 0.4565], ["Ga", 0.5, 0.8333, 0.4565], ["Ga", 0.5, 0.3333, 0.4565], ["Ga", 0.6667, 0.6667, 0.4565], ["Ga", 0.8333, 1.0, 0.4565], ["Ga", 0.6667, 0.1667, 0.4565], ["Ga", 0.8333, 0.5, 0.4565], ["Ga", 0.0, 0.8333, 0.4565], ["Ga", 1.0, 0.3333, 0.4565], ["N", 0.0, 0.5, 0.4421], ["N", 0.1667, 0.8333, 0.4421], ["N", 0.0, 0.0, 0.4421], ["N", 0.1667, 0.3333, 0.4421], ["N", 0.3333, 0.6667, 0.4421], ["N", 0.3333, 0.1667, 0.4421], ["N", 0.5, 0.5, 0.4421], ["N", 0.6667, 0.8333, 0.4421], ["N", 0.5, 0.0, 0.4421], ["N", 0.6667, 0.3333, 0.4421], ["N", 0.8333, 0.6667, 0.4421], ["N", 0.8333, 0.1667, 0.4421], ["Ga", 0.0, 0.5, 0.398], ["Ga", 0.1667, 0.8333, 0.398], ["Ga", 0.0, 0.0, 0.398], ["Ga", 0.1667, 0.3333, 0.398], ["Ga", 0.3333, 0.6667, 0.398], ["Ga", 0.3333, 0.1667, 0.398], ["Ga", 0.5, 0.5, 0.398], ["Ga", 0.6667, 0.8333, 0.398], ["Ga", 0.5, 0.0, 0.398], ["Ga", 0.6667, 0.3333, 0.398], ["Ga", 0.8333, 0.6667, 0.398], ["Ga", 0.8333, 0.1667, 0.398], ["N", 0.1667, 0.6667, 0.3836], ["N", 0.3333, 1.0, 0.3836], ["N", 0.1667, 0.1667, 0.3836], ["N", 0.3333, 0.5, 0.3836], ["N", 0.5, 0.8333, 0.3836], ["N", 0.5, 0.3333, 0.3836], ["N", 0.6667, 0.6667, 0.3836], ["N", 0.8333, 1.0, 0.3836], ["N", 0.6667, 0.1667, 0.3836], ["N", 0.8333, 0.5, 0.3836], ["N", 0.0, 0.8333, 0.3836], ["N", 1.0, 0.3333, 0.3836], ["H", 0.3333, 1.0, 0.3606], ["H", 0.1667, 0.1667, 0.3606], ["H", 0.3333, 0.5, 0.3606], ["H", 0.5, 0.8333, 0.3606], ["H", 0.6667, 0.6667, 0.3606], ["H", 0.6667, 0.1667, 0.3606], ["H", 0.8333, 0.5, 0.3606], ["H", 0.0, 0.8333, 0.3606], ["H", 1.0, 0.3333, 0.3606], ["Ga", 0.0018, 0.4991, 0.9995], ["Ga", 0.1669, 0.8322, 0.9978], ["Ga", 0.0061, 0.0017, 0.0029], ["Ga", 0.1721, 0.3358, 0.9996], ["Ga", 0.3394, 0.6693, 0.9988], ["Ga", 0.3384, 0.1698, 0.9977], ["Ga", 0.5034, 0.5036, 0.9999], ["Ga", 0.6714, 0.8354, 0.9996], ["Ga", 0.5024, 0.0025, 0.0072], ["Ga", 0.6691, 0.3365, 0.9989], ["Ga", 0.8365, 0.6664, 0.9978], ["Ga", 0.8322, 0.1681, 0.0052], ["N", 0.1715, 0.6683, 0.0131], ["N", 0.3325, 0.9989, 0.0141], ["N", 0.1736, 0.1696, 0.0145], ["N", 0.3369, 0.5033, 0.0146], ["N", 0.506, 0.8369, 0.0149], ["N", 0.5022, 0.336, 0.0137], ["N", 0.6722, 0.6701, 0.0139], ["N", 0.8366, 0.0007, 0.0157], ["N", 0.666, 0.1704, 0.0168], ["N", 0.8354, 0.5004, 0.0145], ["N", 0.003, 0.833, 0.0143], ["N", 0.0041, 0.3338, 0.0149], ["Ga", 0.1674, 0.6671, 0.0575], ["Ga", 0.3308, 0.9997, 0.0586], ["Ga", 0.1684, 0.1679, 0.0583], ["Ga", 0.334, 0.5004, 0.0581], ["Ga", 0.5007, 0.8321, 0.0591], ["Ga", 0.5002, 0.3337, 0.0577], ["Ga", 0.6681, 0.6669, 0.0578], ["Ga", 0.8334, 0.999, 0.0592], ["Ga", 0.667, 0.1688, 0.0602], ["Ga", 0.8334, 0.5003, 0.0579], ["Ga", 0.9998, 0.832, 0.0581], ["Ga", 0.0021, 0.3349, 0.0587], ["N", 0.0, 0.5, 0.0729], ["N", 0.1667, 0.8333, 0.0729], ["N", 0.0, 0.0, 0.0729], ["N", 0.1667, 0.3333, 0.0729], ["N", 0.3333, 0.6667, 0.0729], ["N", 0.3333, 0.1667, 0.0729], ["N", 0.5, 0.5, 0.0729], ["N", 0.6667, 0.8333, 0.0729], ["N", 0.5, 0.0, 0.0729], ["N", 0.6667, 0.3333, 0.0729], ["N", 0.8333, 0.6667, 0.0729], ["N", 0.8333, 0.1667, 0.0729], ["Ga", 0.0, 0.5, 0.117], ["Ga", 0.1667, 0.8333, 0.117], ["Ga", 0.0, 0.0, 0.117], ["Ga", 0.1667, 0.3333, 0.117], ["Ga", 0.3333, 0.6667, 0.117], ["Ga", 0.3333, 0.1667, 0.117], ["Ga", 0.5, 0.5, 0.117], ["Ga", 0.6667, 0.8333, 0.117], ["Ga", 0.5, 0.0, 0.117], ["Ga", 0.6667, 0.3333, 0.117], ["Ga", 0.8333, 0.6667, 0.117], ["Ga", 0.8333, 0.1667, 0.117], ["N", 0.1667, 0.6667, 0.1314], ["N", 0.3333, 1.0, 0.1314], ["N", 0.1667, 0.1667, 0.1314], ["N", 0.3333, 0.5, 0.1314], ["N", 0.5, 0.8333, 0.1314], ["N", 0.5, 0.3333, 0.1314], ["N", 0.6667, 0.6667, 0.1314], ["N", 0.8333, 1.0, 0.1314], ["N", 0.6667, 0.1667, 0.1314], ["N", 0.8333, 0.5, 0.1314], ["N", 0.0, 0.8333, 0.1314], ["N", 1.0, 0.3333, 0.1314], ["Ga", 0.1667, 0.6667, 0.1755], ["Ga", 0.3333, 1.0, 0.1755], ["Ga", 0.1667, 0.1667, 0.1755], ["Ga", 0.3333, 0.5, 0.1755], ["Ga", 0.5, 0.8333, 0.1755], ["Ga", 0.5, 0.3333, 0.1755], ["Ga", 0.6667, 0.6667, 0.1755], ["Ga", 0.8333, 1.0, 0.1755], ["Ga", 0.6667, 0.1667, 0.1755], ["Ga", 0.8333, 0.5, 0.1755], ["Ga", 0.0, 0.8333, 0.1755], ["Ga", 1.0, 0.3333, 0.1755], ["N", 0.0, 0.5, 0.1899], ["N", 0.1667, 0.8333, 0.1899], ["N", 0.0, 0.0, 0.1899], ["N", 0.1667, 0.3333, 0.1899], ["N", 0.3333, 0.6667, 0.1899], ["N", 0.3333, 0.1667, 0.1899], ["N", 0.5, 0.5, 0.1899], ["N", 0.6667, 0.8333, 0.1899], ["N", 0.5, 0.0, 0.1899], ["N", 0.6667, 0.3333, 0.1899], ["N", 0.8333, 0.6667, 0.1899], ["N", 0.8333, 0.1667, 0.1899], ["Ga", 0.0, 0.5, 0.234], ["Ga", 0.1667, 0.8333, 0.234], ["Ga", 0.0, 0.0, 0.234], ["Ga", 0.1667, 0.3333, 0.234], ["Ga", 0.3333, 0.6667, 0.234], ["Ga", 0.3333, 0.1667, 0.234], ["Ga", 0.5, 0.5, 0.234], ["Ga", 0.6667, 0.8333, 0.234], ["Ga", 0.5, 0.0, 0.234], ["Ga", 0.6667, 0.3333, 0.234], ["Ga", 0.8333, 0.6667, 0.234], ["Ga", 0.8333, 0.1667, 0.234], ["N", 0.1667, 0.6667, 0.2485], ["N", 0.3333, 1.0, 0.2485], ["N", 0.1667, 0.1667, 0.2485], ["N", 0.3333, 0.5, 0.2485], ["N", 0.5, 0.8333, 0.2485], ["N", 0.5, 0.3333, 0.2485], ["N", 0.6667, 0.6667, 0.2485], ["N", 0.8333, 1.0, 0.2485], ["N", 0.6667, 0.1667, 0.2485], ["N", 0.8333, 0.5, 0.2485], ["N", 0.0, 0.8333, 0.2485], ["N", 1.0, 0.3333, 0.2485], ["H", 0.3333, 1.0, 0.2714], ["H", 0.1667, 0.1667, 0.2714], ["H", 0.3333, 0.5, 0.2714], ["H", 0.5, 0.8333, 0.2714], ["H", 0.6667, 0.6667, 0.2714], ["H", 0.6667, 0.1667, 0.2714], ["H", 0.8333, 0.5, 0.2714], ["H", 0.0, 0.8333, 0.2714], ["H", 1.0, 0.3333, 0.2714], ["Nb", 0.5178, 0.2276, 0.929], ["O", 0.9141, 0.0049, 0.7252], ["O", 0.9942, 0.5079, 0.6777], ["O", 0.9585, 0.1819, 0.83], ["Nb", 0.8583, 0.0353, 0.9437], ["O", 0.7739, 0.2047, 0.7751], ["O", 0.5751, 0.7525, 0.666], ["O", 0.5874, 0.9761, 0.8334], ["Nb", 0.2097, 0.0052, 0.9267], ["Nb", 0.3142, 0.4558, 0.695], ["Nb", 0.3205, 0.6692, 0.8835], ["O", 0.5331, 0.9259, 0.7665], ["O", 0.2626, 0.7476, 0.7885], ["Hf", 0.7125, 0.306, 0.8684], ["Hf", 0.0126, 0.0359, 0.8104], ["N", 0.9901, 0.4856, 0.9574], ["N", 0.2146, 0.9664, 0.8386], ["O", 0.821, 0.9645, 0.9045], ["Nb", 0.3383, 0.0095, 0.6973], ["O", 0.7101, 0.4675, 0.8491], ["O", 0.3428, 0.1399, 0.6717], ["O", 0.7897, 0.1411, 0.9644], ["N", 0.7624, 0.1303, 0.8687], ["N", 0.8559, 0.4455, 0.904], ["Hf", 0.9717, 0.4088, 0.7665], ["O", 0.2446, 0.0201, 0.7843], ["N", 0.7356, 0.7048, 0.8478], ["N", 0.1812, 0.1619, 0.9094], ["O", 0.1501, 0.3404, 0.6699], ["N", 0.3531, 0.1453, 0.9561], ["O", 0.5514, 0.3651, 0.8989], ["O", 0.9513, 0.5762, 0.7809], ["Nb", 0.5192, 0.5048, 0.7758], ["O", 0.4303, 0.1122, 0.7334], ["O", 0.8107, 0.9925, 0.7952], ["O", 0.9482, 0.9834, 0.8576], ["N", 0.4749, 0.9739, 0.6744], ["N", 0.9445, 0.8211, 0.7972], ["O", 0.8071, 0.4265, 0.733], ["Nb", 0.4754, 0.8151, 0.6939], ["O", 0.0838, 0.4004, 0.7972], ["Nb", 0.1212, 0.6555, 0.7066], ["Hf", 0.2234, 0.3972, 0.8263], ["Hf", 0.9956, 0.6522, 0.9313], ["N", 0.4419, 0.4361, 0.8392], ["N", 0.9575, 0.225, 0.9196], ["O", 0.5752, 0.7102, 0.7728], ["Nb", 0.5785, 0.1066, 0.7606], ["N", 0.5078, 0.8275, 0.8984], ["O", 0.1647, 0.8307, 0.6758], ["O", 0.3986, 0.3043, 0.7788], ["Nb", 0.8182, 0.5904, 0.752], ["O", 0.7902, 0.3026, 0.8273], ["N", 0.0085, 0.7034, 0.7266], ["Hf", 0.3749, 0.6966, 0.7645], ["O", 0.3024, 0.632, 0.6739], ["O", 0.6559, 0.6671, 0.9041], ["O", 0.1539, 0.8289, 0.9561], ["Nb", 0.5223, 0.983, 0.8765], ["O", 0.1925, 0.3438, 0.959], ["Hf", 0.3713, 0.1627, 0.8225], ["Nb", 0.58, 0.5141, 0.8672], ["O", 0.3424, 0.8396, 0.8593], ["O", 0.693, 0.8565, 0.9576], ["N", 0.3551, 0.5307, 0.9069], ["O", 0.3228, 0.8098, 0.7202], ["N", 0.8, 0.7463, 0.7361], ["O", 0.0157, 0.0252, 0.673], ["Nb", 0.9381, 0.1448, 0.8749], ["O", 0.2934, 0.5839, 0.847], ["N", 0.4698, 0.4779, 0.6755], ["N", 0.0279, 0.828, 0.9014], ["N", 0.698, 0.5399, 0.7895], ["N", 0.6249, 0.8513, 0.7183], ["O", 0.5183, 0.157, 0.7939], ["Nb", 0.7611, 0.122, 0.8198], ["O", 0.6708, 0.1494, 0.7196], ["O", 0.1638, 0.6721, 0.9], ["O", 0.8605, 0.6629, 0.9574], ["O", 0.4064, 0.6047, 0.7232], ["Hf", 0.0137, 0.1782, 0.701], ["N", 0.3454, 0.0086, 0.9035], ["Nb", 0.8386, 0.6542, 0.8217], ["O", 0.1712, 0.9947, 0.7203], ["Hf", 0.8438, 0.813, 0.8852], ["O", 0.999, 0.0142, 0.961], ["N", 0.8134, 0.7107, 0.6759], ["O", 0.0815, 0.1312, 0.7711], ["Hf", 0.64, 0.6613, 0.7008], ["O", 0.6203, 0.1508, 0.9076], ["Hf", 0.9672, 0.858, 0.7052], ["Nb", 0.1521, 0.8225, 0.8677], ["O", 0.3967, 0.6987, 0.9595], ["O", 0.1162, 0.3294, 0.8719], ["Hf", 0.2475, 0.1516, 0.7524], ["O", 0.3468, 0.5189, 0.787], ["N", 0.6651, 0.3092, 0.9571], ["O", 0.8599, 0.1879, 0.6736], ["O", 0.2231, 0.283, 0.7196], ["Hf", 0.7485, 0.8861, 0.7555], ["Nb", 0.8532, 0.3343, 0.9352], ["Nb", 0.1776, 0.3215, 0.9168], ["O", 0.5901, 0.5034, 0.7363], ["Hf", 0.1398, 0.8212, 0.8007], ["O", 0.5102, 0.168, 0.8545], ["Nb", 0.5068, 0.6575, 0.9331], ["Nb", 0.802, 0.3019, 0.6999], ["N", 0.0216, 0.6909, 0.8405], ["O", 0.5206, 0.5332, 0.959], ["O", 0.1477, 0.5569, 0.7394], ["O", 0.2049, 0.2018, 0.8257], ["O", 0.6949, 0.3267, 0.6715], ["O", 0.9592, 0.2996, 0.7256]]}, "definitions": "The barrier for holes is the channel's valence edge less the insulator's, and that for electrons is the insulator's conduction edge less the channel's. By our own rule, the glass's valence edge passes over one filled level for every 20 anions, which in oxides usually puts it 0.2 to 0.7 eV under the highest, and with nitrogen can put it further. Its conduction edge passes over up to as many empty levels that are spread over fewer than ten atoms.", "run_times": ["r²SCAN and HSE06 on the channel's crystal (4 atoms): 11 s on 16 vCPUs (Intel Xeon).", "melt, quench and vibrations of the glass with PET-MAD, 6 runs (105 atoms): 1,470 to 2,579 s each on 4 vCPUs (AMD EPYC).", "r²SCAN relaxation of the glass in the DFT code, 6 runs (105 atoms): 339 to 1,140 s each on 16 vCPUs (AMD EPYC, Intel Xeon).", "levels of the glass in the DFT code, once with HSE06 and twice with dielectric-dependent PBE0, 6 runs (105 atoms): 449 to 666 s each on 16 vCPUs (AMD EPYC, Intel Xeon).", "melt and quench of the insulator on the channel with PET-MAD, 10 runs (281 atoms): 841 to 1,928 s each on 16 vCPUs (AMD EPYC, Intel Xeon).", "r²SCAN relaxation of the stack in the DFT code, 10 runs (371 atoms): 485 to 1,238 s each on 16 vCPUs (AMD EPYC, Intel Xeon)."]}